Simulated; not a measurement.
{"formula": "Sr2Pd5Zn5", "space_group": "Pmmm", "property": "plasma frequency and Fermi velocity", "method": {"name": "r²SCAN", "program": "The DFT code and BoltzTraP2 26.3.1", "known_error": "In our tests on 28 metals, its plasma frequencies missed the measured ones by 13% in the median and were mostly too high, most of all in the magnets Fe and FeSn, at 1.7 and 2.6 times the measured."}, "notes": ["BoltzTraP2 interpolated the bands from 1128 irreducible k-points. The sums over the Fermi surface are at 300 K, without spin–orbit coupling. The plasma frequency is Drude's, unscreened. All electrons are taken to have one mean free path λ, which isn't calculated. Correlations that make electrons heavier are left out."], "structure": {"cell": {"a": 4.196, "b": 5.424, "c": 9.637}, "sites": [["Sr", "1a", 0, 0, 0], ["Sr", "1g", 0, 0.5, 0.5], ["Pd", "1d", 0.5, 0, 0.5], ["Pd", "2q", 0, 0, 0.3152], ["Pd", "2r", 0, 0.5, 0.1661], ["Zn", "1f", 0.5, 0.5, 0], ["Zn", "4v", 0.5, 0.25, 0.2541]], "relaxed_in": "r²SCAN", "starting_structure": "a calculated one from the Alexandria database"}, "values": {"plasma_frequency_eV": 4.55, "rms_fermi_velocity_1e5_m_per_s": 6.8, "resistivity_times_mean_free_path_1e-16_ohm_m2": 17.4, "lowest_plasma_frequency_eV": 3.51, "highest_plasma_frequency_eV": 6.01, "resistivity_times_mean_free_path_along_best_axis_1e-16_ohm_m2": 11.0, "resistivity_times_mean_free_path_along_worst_axis_1e-16_ohm_m2": 25.3}, "ground_state": {"method": "r²SCAN", "program": "dft", "energy_above_hull_meV_per_atom": 27, "magnetic_order": "none"}, "notes_on_the_results": {"notes": ["The plasma frequency is 6.01 eV along a, 3.70 along c and 3.51 along b, with a root mean square of 4.55. On their own k-mesh, these sums have 0.31 states per eV and atom at the Fermi level.", "The resistivity times λ is 11.0 × 10⁻¹⁶ Ω m² along a, 23.9 along b and 25.3 along c, with a harmonic mean of 17.4."]}, "run_times": {"this_property": ["r²SCAN single point with band energies, 7 runs (12 atoms, 210 k-points): from 12 s (bands at 72 k-points) to 34 s (bands at 1,128 k-points) on 16 vCPUs (AMD EPYC), summing to 2.8 min.", "BoltzTraP2, band interpolation and Boltzmann transport, 4 runs (12 atoms, 6 bands): from 6 s (72 irreducible k-points) to 12 s (1,128 irreducible k-points) on 4 vCPUs (AMD EPYC), summing to 32 s.", "Together these used 47 vCPU-minutes."]}}